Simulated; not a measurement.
{"formula": "Li2MgGeBr6", "space_group": "R3", "property": "refractive index and optical absorption", "method": {"name": "r²SCAN+rVV10 by independent particles, moved to HSE06's gap, without excitons, local fields, phonons or spin–orbit coupling", "program": "dft", "known_error": "In our tests on 54 crystals with direct gaps over 1.2 eV, it missed the refractive index measured below the gap by 3% on average, while Abbe numbers were about a quarter too high, and absorption near the edge was often only half the measured."}, "notes": ["The onsets rest on HSE06's gap, which is too narrow in such halides, and leave out excitons, which lower a real edge and so take back part of that error. In our tests on five, that gap lay from 1.5 eV under the measured edge of absorption to 0.3 above it.", "Coordinates of k are in the reciprocal axes of the conventional cell.", "The remaining notes are on the crystal's structure and ground state.", "The gap of a halide in r²SCAN+rVV10 is typically 25 to 35% too narrow, by our tests."], "caution": "Some of these results are doubtful; see the notes after them.", "values": {"refractive_index_at_long_wavelengths": 2.07, "electronic_permittivity": 4.28, "refractive_index_at_589_nm": 2.15, "birefringence_at_long_wavelengths": 0.004, "birefringence_at_589_nm": 0.003, "abbe_number": 17, "onset_of_direct_absorption_at_1_per_μm_eV": 4.26, "onset_above_band_gap_eV": 0.13, "onset_of_direct_absorption_at_10_per_μm_eV": 4.29, "direct_absorption_at_589_nm_per_μm": 0, "efficiency_of_an_ideal_solar_cell_0.5_μm_thick_by_direct_absorption_percent": 0.0}, "structure": {"cell": {"a": 6.769, "c": 18.726}, "sites": [["Li", "3a", 0, 0, 0], ["Li", "3a", 0, 0, 0.4948], ["Mg", "3a", 0, 0, 0.6852], ["Ge", "3a", 0, 0, 0.1874], ["Br", "9b", 0.0107, 0.6941, 0.5938], ["Br", "9b", 0.009, 0.3405, 0.7569]], "relaxed_in": "r²SCAN+rVV10", "starting_structure": "a calculated one from the Alexandria database"}, "ground_state": {"method": "r²SCAN+rVV10", "program": "dft", "energy_above_hull_meV_per_atom": 37, "magnetic_order": "none"}, "notes_on_the_results": {"notes": ["Every transition is moved up by 0.53 eV, which makes the least direct gap 4.26 eV, as in HSE06. The band gap in HSE06 is 4.13 eV, and without phonons nothing is absorbed between the two.", "The transition across r²SCAN+rVV10's least direct gap, at a point near k = (0.37, −0.12, 0.4), is allowed: its Kane energy 2|p|²/m is 1.50 eV, as a mean over polarisations (2.0 across c and 0.53 along c).", "Up to 11 eV, the mean ε₂, smoothed by 0.1 eV, has peaks of 6.3 at 4.8 eV, 6.5 at 5.8 eV and 6.1 at 9.2 eV.", "Spin–orbit coupling, which is left out, narrows the band gap by 0.07 eV, and may move the onsets by as much."]}, "run_times": {"this_property": ["HSE06 single point with band energies (10 atoms, 25 k-points, bands at 5 k-points): 26 s on 16 vCPUs (Intel Xeon).", "r²SCAN+rVV10 single point with independent-particle optics (10 atoms, 4×4×4 k-mesh, 82 bands, k·p interpolation between the k-points): 47 s on 4 vCPUs (Intel Xeon).", "r²SCAN+rVV10 single point with independent-particle optics (10 atoms, 4×4×4 k-mesh, 1 k-point for the optics, 24 empty bands): 55 s on 4 vCPUs (Intel Xeon).", "Together these used 14 vCPU-minutes."]}}